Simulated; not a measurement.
{"subject": "A step of wet etching: the Si–O bond of Si(OH)₂F–OSiH₃, attacked in water by water, helped by NH₄⁺, with 3 further water molecules", "context": "The cluster is a free molecule that stands for one site of SiO₂, with no lattice to hold it. The etchant is met in ammonium salts. Clusters and etchants are crossed systematically, so this needn't be a workable etch, and one step's rate isn't a film's etch rate.", "cluster_smiles": "O[Si:1](O)(F)[O:2][SiH3]", "etchant_smiles": "[OH2:3].[NH4+]", "numbered_atoms": "1 is the centre, 2 leaves it, and 3 or an atom like it attacks. Protons on N, O, S and halogens are free to move, so the names are of the starting forms.", "total_charge": 1, "method": {"search": "A learned potential (OrbMol-v2), with a correction for the solvent that we fitted to DFT, searched at random for the complexes, intermediates and saddles, with protons passing directly or by way of the other molecules. It kept only paths on which the named etchant breaks the named bond, though a water may bind the centre too, and which leave the cluster's other bonds whole. So an attack by another of the molecules, on another bond or on a capping group may be faster. Most of that search ran on a quicker network that we taught to copy the potential, which then refined the lowest. All structures are closed shells, so no path by way of radicals, or of the solid's own electrons and holes, was searched.", "structures_and_vibrations": "B3LYP-D4 in PySCF, in a C-PCM continuum of water with SMD's radii (but at least 2 Å for metals), then converged the lowest candidates, followed each saddle downhill to both its ends by relaxations in short steps, and gave the vibrations, by differences of its forces. Its basis is def2-SVP on H to F, and def2-TZVP on heavier atoms without the main groups' f functions, with diffuse functions on N, chalcogens and halogens. Every structure, vibration and energy here is from DFT or beyond. ", "energies": "Final energies are single points by PySCF, in the def2-TZVPD basis with density fitting, in SMD's continuum of water at 25 °C, with SMD18's radii for Br and I and at least 2 Å for each metal. Elements past Kr have def2's scalar-relativistic core potentials, and there is no other relativity, no spin–orbit coupling and no counterpoise correction. The second continuum is C-PCM, with 1.2 times the van der Waals radii (1.32 Å for H, and at least 2.4 Å for metals) and no surface tensions. The values in a vacuum are on the same structures. There most ions with two or more negative charges don't bind their last electrons, which only the basis holds in. CCSD(T) is a composite estimate of its basis limit in a vacuum, with ωB97M-V's solvation energy added: Hartree–Fock in quadruple zeta, MP2's correlation extrapolated from triple and quadruple zeta (both by PySCF), and Psi4's DLPNO-CCSD(T) less its local MP2 in triple zeta, with its normal cut-offs, but for a tight one on pairs and looser ones on triples. The bases are jun-cc-pV(n+d)Z for H, B to F and Al to Cl, cc-pwCVnZ for the d block, and aug-cc-pwCVnZ less its highest diffuse shell for the heavier p block, with core potentials from Cu on. The d block's outer cores and the heavier p block's d shells are correlated, and other cores are frozen. On 14 small reactions of ours, the local approximation was 0.014 eV (0.6% of their mean size) from canonical CCSD(T) on average, and at most 0.04 eV (3%), and bound every complex a little too weakly.", "charges_and_bond_orders": "Charges, Wiberg's bond orders (both in intrinsic atomic orbitals) and frontier levels are ωB97M-V's in SMD. Atoms are numbered by their lines in that point's own structure, and angles are in degrees.", "free_energies": "A free energy adds to each method's energy the zero-point and thermal terms of a rigid rotor and harmonic oscillator, with Grimme's free-rotor entropy for soft modes, at 1 mol/L. Each state is the lowest arrangement that was found for it, with no symmetry number or entropy of conformers, so values are for one bond. Changes of conformer and of hydrogen bonds, the moves of protons away from an intermediate's centre or within the reactants' and products' complexes, and a metal's uptake of water are all taken to be fast.", "barriers_and_rates": "The barrier is the largest rise in free energy along the path, from the separate reactants, their complex, or any intermediate that is reached before that rise's top. B3LYP-D4, with estimated thermal terms, judges which minima off the path are so reached. But where such a minimum seemed deep enough to raise the barrier, and its way in lay within about 30 kJ/mol of that top, ωB97M-V at 25 °C settles it for all methods. Every method's barrier is along the path that is lowest by ωB97M-V, which needn't be its own lowest. Rates are Eyring's, with no tunnelling or recrossing. The continuum is that of pure water at 25 °C at every temperature, which is a rough stand-in for a hot or concentrated bath, and its own entropy is counted in the energy. Bringing molecules together costs a gas's entropy here, so a barrier from the separate reactants probably grows too fast with temperature, by roughly 15 kJ/mol in 100 K, and these rates give no reliable activation energy."}, "known_errors": "These calculations missed their check against measurements, in every method. On 31 measured rates of molecules in water, ωB97M-V's barriers are 13 kJ/mol (17%) off on average, which is over a hundredfold in rate. It orders 49 of 53 clearly different pairs of molecules' rates rightly, but its differences are about as far off as the measured ones are large. Against 19 etch rates of Si, Ge and their compounds, each taken as one site's barrier, it's 27 kJ/mol (30%) off, and orders only 16 of 21 clear pairs rightly, so it doesn't predict selectivities. Its 22 activation energies are 30 kJ/mol (51%) too low on average. No molecule tested an oxidation, fluoride's attack on Si, or any bond of Si or Ge but Si–O, and nothing tested HfO₂, ZrO₂, a low-k film or any III–V compound but AlN. For Si–O bonds, ωB97M-V's barriers are 13 kJ/mol (19%) too high on average for four methylsiloxanes with H₃O⁺ and OH⁻, but 30 (30%) too low against six etch rates of silica. Water's own path also runs in such a bath, so a barrier above water's doesn't mean that this etchant slows the step. In our own tests, three new searches in place of the one, with an earlier and less thorough way of following them up, moved 102 barriers by 4 kJ/mol (6%) on average, 13 of them by over 10, and by at most 26. Converging and vibrating the structures again in a triple-zeta basis on every atom moved 21 smaller cases' barriers by 1.2 kJ/mol (1.4%) on average, and by at most 4. The forces leave out the grid's response. Adding it, on a finer grid, moved 34 structures' free energies by 0.3 kJ/mol on average (0.4% of a typical barrier), and by at most 3.", "separate_reactants": {"about": "The zero of every level is the cluster alone at 1 mol/L, and the etchant together with its waters at 1 mol/L, each in the continuum. The etchant's waters are arranged as in a further search, for forms with fewer hydrogen bonds, whose softer vibrations lower the free energy. ", "cluster": {"centre": "Si2", "centre's_charge": 2.03, "centre's_neighbours": [{"atoms": "Si2–O5", "group": "O(Si), which leaves", "length_ang": 1.601, "bond_order": 0.75, "charge": -1.02, "hydrogen_bonds_accepted": 0}, {"atoms": "Si2–O1", "group": "OH", "length_ang": 1.622, "bond_order": 0.77, "charge": -0.91, "hydrogen_bonds_accepted": 0, "angle_from_the_leaving_atom": 113}, {"atoms": "Si2–O3", "group": "OH", "length_ang": 1.62, "bond_order": 0.77, "charge": -0.91, "hydrogen_bonds_accepted": 0, "angle_from_the_leaving_atom": 109}, {"atoms": "Si2–F4", "group": "F", "length_ang": 1.611, "bond_order": 0.62, "charge": -0.59, "hydrogen_bonds_accepted": 0, "angle_from_the_leaving_atom": 107}], "highest_filled_eV": -11.373, "lowest_empty_eV": 0.613, "imaginary_modes_counted_as_real_per_cm": ["38i"]}, "etchant_with_its_waters": {"molecules": "NH₄⁺ + 4 H₂O", "highest_filled_eV": -11.827, "imaginary_modes_counted_as_real_per_cm": ["42i", "26i", "24i"]}}, "mechanism": "associative: the centre takes a new group, and the bond breaks afterwards", "lowest_path_found": [{"point": "the reactants' complex", "molecules": "Si₂H₅O₃F + NH₄⁺ + 4 H₂O", "free_energy_at_25_C_kJ_per_mol": {"ωB97M-V": 25.3, "PBE0-D3(BJ)": 15.1, "r²SCAN-D4": 10.9, "LC-ωPBE-D3(BJ)": 26.7, "ωB97M-V in C-PCM": 25.5}, "energy_without_thermal_terms_by_ωB97M-V_kJ_per_mol": -68.0, "centre": "Si2", "centre's_charge": 2.0, "centre's_neighbours": [{"atoms": "Si2–O5", "group": "O(Si), which leaves", "length_ang": 1.613, "bond_order": 0.73, "charge": -1.02, "hydrogen_bonds_accepted": 0}, {"atoms": "Si2–O1", "group": "OH", "length_ang": 1.613, "bond_order": 0.81, "charge": -0.93, "hydrogen_bonds_accepted": 0, "angle_from_the_leaving_atom": 113}, {"atoms": "Si2–O3", "group": "OH", "length_ang": 1.623, "bond_order": 0.77, "charge": -0.92, "hydrogen_bonds_accepted": 1, "angle_from_the_leaving_atom": 108}, {"atoms": "Si2–F4", "group": "F", "length_ang": 1.611, "bond_order": 0.62, "charge": -0.59, "hydrogen_bonds_accepted": 0, "angle_from_the_leaving_atom": 107}]}, {"point": "saddle 1", "what": "Between the two ends of its descents, Si2–O11 forms.", "unstable_mode_per_cm": "170i", "that_mode_mostly_changes": ["Si2–O11"], "free_energy_at_25_C_kJ_per_mol": {"ωB97M-V": 57.4, "PBE0-D3(BJ)": 56.8, "r²SCAN-D4": 48.9, "LC-ωPBE-D3(BJ)": 61.3, "ωB97M-V in C-PCM": 60.2}, "energy_without_thermal_terms_by_ωB97M-V_kJ_per_mol": -36.9, "centre": "Si2", "centre's_charge": 1.95, "centre's_neighbours": [{"atoms": "Si2–O5", "group": "O(Si), which leaves", "length_ang": 1.616, "bond_order": 0.72, "charge": -1.02, "hydrogen_bonds_accepted": 0}, {"atoms": "Si2–O1", "group": "OH", "length_ang": 1.652, "bond_order": 0.72, "charge": -0.88, "hydrogen_bonds_accepted": 1, "angle_from_the_leaving_atom": 114}, {"atoms": "Si2–O3", "group": "OH", "length_ang": 1.634, "bond_order": 0.77, "charge": -0.9, "hydrogen_bonds_accepted": 0, "angle_from_the_leaving_atom": 120}, {"atoms": "Si2–F4", "group": "F", "length_ang": 1.658, "bond_order": 0.55, "charge": -0.59, "hydrogen_bonds_accepted": 1, "angle_from_the_leaving_atom": 100}, {"atoms": "Si2–O11", "group": "OH₂", "length_ang": 2.283, "bond_order": 0.21, "charge": -0.74, "hydrogen_bonds_accepted": 0, "angle_from_the_leaving_atom": 83}]}, {"point": "intermediate 1", "what": "an adduct", "molecules": "Si₂H₇O₄F + NH₄⁺ + 3 H₂O", "free_energy_at_25_C_kJ_per_mol": {"ωB97M-V": 47.9, "PBE0-D3(BJ)": 46.8, "r²SCAN-D4": 37.6, "LC-ωPBE-D3(BJ)": 51.2, "ωB97M-V in C-PCM": 51.6}, "energy_without_thermal_terms_by_ωB97M-V_kJ_per_mol": -51.6, "centre": "Si2", "centre's_charge": 1.93, "centre's_neighbours": [{"atoms": "Si2–O5", "group": "O(Si), which leaves", "length_ang": 1.65, "bond_order": 0.69, "charge": -1.02, "hydrogen_bonds_accepted": 0}, {"atoms": "Si2–O1", "group": "OH", "length_ang": 1.67, "bond_order": 0.7, "charge": -0.88, "hydrogen_bonds_accepted": 1, "angle_from_the_leaving_atom": 121}, {"atoms": "Si2–O3", "group": "OH", "length_ang": 1.672, "bond_order": 0.7, "charge": -0.89, "hydrogen_bonds_accepted": 1, "angle_from_the_leaving_atom": 118}, {"atoms": "Si2–F4", "group": "F", "length_ang": 1.707, "bond_order": 0.51, "charge": -0.63, "hydrogen_bonds_accepted": 0, "angle_from_the_leaving_atom": 94}, {"atoms": "Si2–O7", "group": "OH₂", "length_ang": 1.876, "bond_order": 0.41, "charge": -0.71, "hydrogen_bonds_accepted": 0, "angle_from_the_leaving_atom": 87}]}, {"point": "saddle 2", "what": "Between the two ends of its descents, H28 moves from O3 to O11.", "unstable_mode_per_cm": "517i", "that_mode_mostly_changes": ["O3–H28", "O11–H28"], "free_energy_at_25_C_kJ_per_mol": {"ωB97M-V": 58.7, "PBE0-D3(BJ)": 52.1, "r²SCAN-D4": 40.7, "LC-ωPBE-D3(BJ)": 56.7, "ωB97M-V in C-PCM": 69.0}, "energy_without_thermal_terms_by_ωB97M-V_kJ_per_mol": -37.2, "note": "By ωB97M-V, with the thermal terms, it lies under a neighbouring minimum, and so is no barrier from that side.", "centre": "Si2", "centre's_charge": 1.91, "centre's_neighbours": [{"atoms": "Si2–O5", "group": "O(Si), which leaves", "length_ang": 1.659, "bond_order": 0.67, "charge": -1.03, "hydrogen_bonds_accepted": 0}, {"atoms": "Si2–O1", "group": "OH", "length_ang": 1.682, "bond_order": 0.68, "charge": -0.89, "hydrogen_bonds_accepted": 1, "angle_from_the_leaving_atom": 117}, {"atoms": "Si2–O3", "group": "OH", "length_ang": 1.831, "bond_order": 0.45, "charge": -0.77, "hydrogen_bonds_accepted": 2, "angle_from_the_leaving_atom": 87}, {"atoms": "Si2–F4", "group": "F", "length_ang": 1.723, "bond_order": 0.5, "charge": -0.64, "hydrogen_bonds_accepted": 0, "angle_from_the_leaving_atom": 93}, {"atoms": "Si2–O10", "group": "OH", "length_ang": 1.667, "bond_order": 0.72, "charge": -0.92, "hydrogen_bonds_accepted": 0, "angle_from_the_leaving_atom": 121}], "other_changing_bonds": [{"atoms": "O3–H28", "length_ang": 1.231, "bond_order": 0.4}, {"atoms": "O11–H28", "length_ang": 1.186, "bond_order": 0.44}]}, {"point": "intermediate 2", "what": "an adduct", "molecules": "Si₂H₆O₄F⁻ + NH₄⁺ + H₃O⁺ + 2 H₂O", "free_energy_at_25_C_kJ_per_mol": {"ωB97M-V": 65.9, "PBE0-D3(BJ)": 58.7, "r²SCAN-D4": 48.1, "LC-ωPBE-D3(BJ)": 63.9, "ωB97M-V in C-PCM": 74.8}, "energy_without_thermal_terms_by_ωB97M-V_kJ_per_mol": -34.2, "centre": "Si2", "centre's_charge": 1.91, "centre's_neighbours": [{"atoms": "Si2–O5", "group": "O(Si), which leaves", "length_ang": 1.682, "bond_order": 0.63, "charge": -1.01, "hydrogen_bonds_accepted": 1}, {"atoms": "Si2–O1", "group": "OH", "length_ang": 1.671, "bond_order": 0.72, "charge": -0.92, "hydrogen_bonds_accepted": 0, "angle_from_the_leaving_atom": 122}, {"atoms": "Si2–O3", "group": "OH", "length_ang": 1.774, "bond_order": 0.52, "charge": -0.84, "hydrogen_bonds_accepted": 1, "angle_from_the_leaving_atom": 89}, {"atoms": "Si2–F4", "group": "F", "length_ang": 1.743, "bond_order": 0.48, "charge": -0.64, "hydrogen_bonds_accepted": 0, "angle_from_the_leaving_atom": 90}, {"atoms": "Si2–O10", "group": "OH", "length_ang": 1.688, "bond_order": 0.67, "charge": -0.88, "hydrogen_bonds_accepted": 1, "angle_from_the_leaving_atom": 117}]}, {"point": "saddle 3", "what": "Between the two ends of its descents, H18 moves from O9 to O5.", "unstable_mode_per_cm": "179i", "that_mode_mostly_changes": ["O9–H18", "O5–H18"], "free_energy_at_25_C_kJ_per_mol": {"ωB97M-V": 63.4, "PBE0-D3(BJ)": 57.3, "r²SCAN-D4": 48.5, "LC-ωPBE-D3(BJ)": 61.6, "ωB97M-V in C-PCM": 66.4}, "energy_without_thermal_terms_by_ωB97M-V_kJ_per_mol": -31.0, "note": "By ωB97M-V, with the thermal terms, it lies under a neighbouring minimum, and so is no barrier from that side.", "centre": "Si2", "centre's_charge": 1.93, "centre's_neighbours": [{"atoms": "Si2–O5", "group": "OH(Si), which leaves", "length_ang": 1.851, "bond_order": 0.42, "charge": -0.88, "hydrogen_bonds_accepted": 0}, {"atoms": "Si2–O1", "group": "OH", "length_ang": 1.663, "bond_order": 0.71, "charge": -0.9, "hydrogen_bonds_accepted": 0, "angle_from_the_leaving_atom": 86}, {"atoms": "Si2–O3", "group": "OH", "length_ang": 1.676, "bond_order": 0.69, "charge": -0.89, "hydrogen_bonds_accepted": 1, "angle_from_the_leaving_atom": 89}, {"atoms": "Si2–F4", "group": "F", "length_ang": 1.708, "bond_order": 0.52, "charge": -0.64, "hydrogen_bonds_accepted": 0, "angle_from_the_leaving_atom": 179}, {"atoms": "Si2–O7", "group": "OH", "length_ang": 1.673, "bond_order": 0.68, "charge": -0.88, "hydrogen_bonds_accepted": 1, "angle_from_the_leaving_atom": 87}], "other_changing_bonds": [{"atoms": "O5–H18", "length_ang": 1.127, "bond_order": 0.5}, {"atoms": "O9–H18", "length_ang": 1.307, "bond_order": 0.33}]}, {"point": "intermediate 3", "what": "an adduct", "molecules": "Si₂H₇O₄F + NH₄⁺ + 3 H₂O", "free_energy_at_25_C_kJ_per_mol": {"ωB97M-V": 62.7, "PBE0-D3(BJ)": 57.9, "r²SCAN-D4": 49.5, "LC-ωPBE-D3(BJ)": 61.7, "ωB97M-V in C-PCM": 65.2}, "energy_without_thermal_terms_by_ωB97M-V_kJ_per_mol": -32.0, "centre": "Si2", "centre's_charge": 1.93, "centre's_neighbours": [{"atoms": "Si2–O5", "group": "OH(Si), which leaves", "length_ang": 1.866, "bond_order": 0.4, "charge": -0.87, "hydrogen_bonds_accepted": 0}, {"atoms": "Si2–O1", "group": "OH", "length_ang": 1.661, "bond_order": 0.71, "charge": -0.9, "hydrogen_bonds_accepted": 0, "angle_from_the_leaving_atom": 85}, {"atoms": "Si2–O3", "group": "OH", "length_ang": 1.674, "bond_order": 0.69, "charge": -0.89, "hydrogen_bonds_accepted": 1, "angle_from_the_leaving_atom": 88}, {"atoms": "Si2–F4", "group": "F", "length_ang": 1.703, "bond_order": 0.52, "charge": -0.64, "hydrogen_bonds_accepted": 0, "angle_from_the_leaving_atom": 179}, {"atoms": "Si2–O7", "group": "OH", "length_ang": 1.671, "bond_order": 0.69, "charge": -0.88, "hydrogen_bonds_accepted": 1, "angle_from_the_leaving_atom": 87}]}, {"point": "saddle 4", "what": "Between the two ends of its descents, Si2–O5 breaks.", "unstable_mode_per_cm": "111i", "that_mode_mostly_changes": ["Si2–O5"], "free_energy_at_25_C_kJ_per_mol": {"ωB97M-V": 66.1, "PBE0-D3(BJ)": 65.1, "r²SCAN-D4": 56.8, "LC-ωPBE-D3(BJ)": 69.3, "ωB97M-V in C-PCM": 70.6}, "energy_without_thermal_terms_by_ωB97M-V_kJ_per_mol": -29.4, "centre": "Si2", "centre's_charge": 1.94, "centre's_neighbours": [{"atoms": "Si2–O5", "group": "OH(Si), which leaves", "length_ang": 2.188, "bond_order": 0.23, "charge": -0.86, "hydrogen_bonds_accepted": 0}, {"atoms": "Si2–O1", "group": "OH", "length_ang": 1.647, "bond_order": 0.74, "charge": -0.91, "hydrogen_bonds_accepted": 0, "angle_from_the_leaving_atom": 84}, {"atoms": "Si2–O3", "group": "OH", "length_ang": 1.641, "bond_order": 0.74, "charge": -0.9, "hydrogen_bonds_accepted": 1, "angle_from_the_leaving_atom": 87}, {"atoms": "Si2–F4", "group": "F", "length_ang": 1.652, "bond_order": 0.56, "charge": -0.62, "hydrogen_bonds_accepted": 0, "angle_from_the_leaving_atom": 177}, {"atoms": "Si2–O7", "group": "OH", "length_ang": 1.648, "bond_order": 0.72, "charge": -0.9, "hydrogen_bonds_accepted": 0, "angle_from_the_leaving_atom": 79}]}, {"point": "the products' complex", "molecules": "SiH₃O₃F + SiH₄O + NH₄⁺ + 3 H₂O", "free_energy_at_25_C_kJ_per_mol": {"ωB97M-V": 43.2, "PBE0-D3(BJ)": 31.8, "r²SCAN-D4": 27.4, "LC-ωPBE-D3(BJ)": 44.4, "ωB97M-V in C-PCM": 46.2}, "energy_without_thermal_terms_by_ωB97M-V_kJ_per_mol": -50.8, "centre": "Si2", "centre's_charge": 2.0, "centre's_neighbours": [{"atoms": "Si2–O5", "group": "OH(Si), which leaves", "length_ang": 3.582, "bond_order": 0, "charge": -0.89, "hydrogen_bonds_accepted": 1}, {"atoms": "Si2–O1", "group": "OH", "length_ang": 1.618, "bond_order": 0.78, "charge": -0.92, "hydrogen_bonds_accepted": 1}, {"atoms": "Si2–O3", "group": "OH", "length_ang": 1.627, "bond_order": 0.76, "charge": -0.91, "hydrogen_bonds_accepted": 1}, {"atoms": "Si2–F4", "group": "F", "length_ang": 1.609, "bond_order": 0.62, "charge": -0.58, "hydrogen_bonds_accepted": 0}, {"atoms": "Si2–O7", "group": "OH", "length_ang": 1.624, "bond_order": 0.77, "charge": -0.91, "hydrogen_bonds_accepted": 0}]}], "barrier": {"at_25_C_kJ_per_mol": {"ωB97M-V": 66.1, "PBE0-D3(BJ)": 65.1, "r²SCAN-D4": 56.8, "LC-ωPBE-D3(BJ)": 69.3, "ωB97M-V in C-PCM": 74.8}, "range_over_the_methods_kJ_per_mol": 18.0, "that_range_as_percent_of_ωB97M-V's_barrier": 27, "by_ωB97M-V_it_runs": "from the separate reactants to saddle 4", "its_parts_by_ωB97M-V_kJ_per_mol": {"energy_in_a_vacuum": 19.2, "the_continuum": -48.6, "zero_point_energy": 23.9, "thermal_enthalpy": -13.6, "minus_T_times_entropy": 85.1}, "the_same_rise_by_the_structures'_B3LYP-D4_kJ_per_mol": 69.8}, "rates": [{"celsius": 25, "barrier_by_ωB97M-V_kJ_per_mol": 66.1, "log10_of_the_rate_per_second_with_1_mol_per_L_of_etchant": {"ωB97M-V": 1.2, "PBE0-D3(BJ)": 1.4, "r²SCAN-D4": 2.8, "LC-ωPBE-D3(BJ)": 0.7, "ωB97M-V in C-PCM": -0.3}, "log10_of_the_dilute_rate_constant_from_the_separate_reactants_by_ωB97M-V_L_per_mol_s": 1.2}, {"celsius": 80, "barrier_by_ωB97M-V_kJ_per_mol": 81.1, "log10_of_the_rate_per_second_with_1_mol_per_L_of_etchant": {"ωB97M-V": 0.9, "PBE0-D3(BJ)": 1.1, "r²SCAN-D4": 2.3, "LC-ωPBE-D3(BJ)": 0.5, "ωB97M-V in C-PCM": -0.4}}], "net_reaction": {"about": "That bond's reaction with the neutral reagent, between separate molecules in the continuum with no explicit water, each at 1 mol/L but for water, which is pure. Against eight measured equilibria, ωB97M-V's net reactions are 28 kJ/mol (109%) too favourable for the four in which HF replaces a borate's OH, and 6 (47%) off on average for the rest.", "smiles": "O + O[Si](O)(F)O[SiH3] >> O[SiH3] + O[Si](O)(O)F", "free_energy_at_25_C_kJ_per_mol": {"ωB97M-V": 3.5, "PBE0-D3(BJ)": 3.8, "r²SCAN-D4": 2.5, "LC-ωPBE-D3(BJ)": 5.3, "CCSD(T)": 6.0, "ωB97M-V in C-PCM": 4.3}, "energy_without_thermal_terms_by_ωB97M-V_kJ_per_mol": 18.3}, "other_saddles_or_held_points": {"about": "These are the structures' own B3LYP-D4 energies, with no thermal terms, above the reactants' complex. None is on the paths above.", "list": [{"between": ["the products' complex", "intermediate 2"], "is_a_saddle": true, "energy_kJ_per_mol": 70.8, "changing_bonds_ang": ["Si–O 1.88", "O–H 1.27", "O–H 1.15"]}]}, "starts_in_the_search": 11703, "series": ["Si–OSiH₃, with OH or F on the centre, in which what changes is the number of F groups on the centre", "Si(OH)₂F–OSiH₃ with each etchant"], "structures_ang": {"the separate cluster": ["O -0.941 -0.602 2.108", "Si -0.196 0.343 1.020", "O 1.367 0.497 1.417", "F -0.907 1.789 1.046", "O -0.298 -0.211 -0.478", "Si 0.208 -0.415 -2.037", "H -1.900 -0.738 2.070", "H 1.624 0.772 2.311", "H -0.472 0.583 -2.893", "H -0.159 -1.785 -2.459", "H 1.676 -0.231 -2.105"], "the reactants' complex": ["O 1.844 -0.451 1.572", "Si 0.971 -1.676 0.990", "O 0.723 -1.623 -0.613", "F 1.827 -2.990 1.360", "O -0.464 -1.834 1.710", "Si -2.020 -2.388 1.678", "O -1.285 0.140 -1.367", "N -1.549 1.695 0.971", "O 0.881 1.759 -1.927", "O 1.254 2.017 0.758", "O 2.513 -0.434 -2.119", "H 1.649 0.484 1.285", "H 1.443 -1.250 -1.211", "H -2.314 -2.985 0.354", "H -2.182 -3.404 2.742", "H -2.922 -1.241 1.930", "H -1.976 -0.205 -1.953", "H -0.688 -0.617 -1.166", "H -2.105 2.547 0.839", "H -1.635 1.078 0.133", "H -1.879 1.205 1.809", "H -0.541 1.942 1.074", "H 0.009 1.298 -1.894", "H 0.778 2.499 -2.545", "H 1.229 2.048 -0.232", "H 1.824 2.747 1.045", "H 2.022 0.419 -2.202", "H 2.592 -0.778 -3.022"], "saddle 1": ["O 2.046 0.912 0.031", "Si 0.727 1.561 -0.722", "O 0.910 2.636 -1.940", "F 0.329 2.685 0.430", "O -0.594 0.631 -0.662", "Si -2.030 0.108 -1.267", "O -1.498 1.762 2.397", "N -1.018 -1.019 2.387", "O 0.561 -2.352 -1.516", "O 1.377 -1.612 1.004", "O 1.342 0.079 -2.347", "H -2.402 1.968 2.111", "H 1.108 2.270 -2.815", "H -2.475 -1.037 -0.441", "H -1.874 -0.310 -2.679", "H -3.029 1.201 -1.184", "H -0.118 -1.241 1.901", "H 1.071 -3.096 -1.872", "H -1.786 -1.510 1.916", "H -0.969 -1.340 3.359", "H 0.862 -2.253 -0.582", "H -1.201 0.013 2.369", "H 2.362 1.411 0.802", "H 2.300 0.045 -2.496", "H 1.762 -0.754 0.716", "H 2.081 -2.077 1.481", "H 1.080 -0.853 -2.104", "H -0.925 2.171 1.722"], "intermediate 1": ["O -1.511 -1.598 -0.850", "Si -1.215 -0.496 0.370", "O 0.173 -0.646 1.289", "F -2.159 -1.365 1.495", "O -2.112 0.880 0.521", "Si -3.377 1.396 1.442", "O -0.204 0.440 -0.904", "N 2.707 0.386 0.639", "O 1.938 -0.727 -1.922", "O 0.934 2.677 -0.029", "O 0.646 -3.092 -1.851", "H -2.124 -2.302 -0.589", "H 0.050 -1.128 2.121", "H -3.629 2.811 1.078", "H -4.595 0.596 1.167", "H -3.050 1.314 2.886", "H 0.474 3.105 0.712", "H 2.171 -0.480 -2.829", "H 3.534 0.241 1.225", "H 2.831 -0.037 -0.297", "H 2.509 1.391 0.520", "H 1.856 -0.051 1.057", "H 0.140 1.329 -0.599", "H 0.573 -0.017 -1.354", "H 1.043 3.376 -0.693", "H 1.614 -1.665 -1.965", "H 0.930 -3.703 -1.154", "H -0.146 -2.637 -1.485"], "saddle 2": ["O -2.168 -0.174 1.539", "Si -1.307 -1.208 0.531", "O -1.402 0.040 -0.806", "F -1.205 -2.404 1.768", "O 0.340 -1.015 0.472", "Si 1.635 -1.562 1.324", "O 2.220 1.626 -1.074", "N 0.881 -0.473 -2.494", "O -0.962 2.256 2.098", "O -2.096 -2.258 -0.497", "O -0.351 2.188 -0.459", "H -2.377 -0.569 2.399", "H -2.279 0.154 -1.205", "H 1.497 -1.262 2.770", "H 1.823 -3.022 1.141", "H 2.825 -0.851 0.796", "H 2.736 2.316 -1.521", "H 2.785 1.310 -0.350", "H 1.271 -1.407 -2.331", "H 0.794 -0.313 -3.504", "H 1.501 0.247 -2.070", "H -0.048 -0.399 -2.036", "H -1.471 1.416 1.991", "H 0.623 2.057 -0.615", "H -1.615 2.924 2.358", "H -2.275 -3.125 -0.104", "H -0.490 2.364 0.520", "H -0.882 1.144 -0.640"], "intermediate 2": ["O -1.614 -2.433 -1.550", "Si -1.396 -1.321 -0.322", "O -0.674 -0.197 -1.490", "F -2.068 -2.437 0.836", "O 0.031 -1.253 0.564", "Si 0.389 -1.757 2.102", "O 2.445 2.231 -0.147", "N 2.332 -0.531 -0.910", "O -1.856 2.287 0.941", "O -2.595 -0.200 0.071", "O -0.092 2.124 -0.933", "H -2.050 -3.249 -1.263", "H -1.114 -0.187 -2.352", "H -0.558 -1.184 3.087", "H 0.400 -3.234 2.210", "H 1.754 -1.247 2.381", "H 2.990 2.882 -0.617", "H 2.598 2.397 0.797", "H 2.213 -0.619 -1.924", "H 2.515 0.463 -0.666", "H 3.120 -1.114 -0.610", "H 1.456 -0.834 -0.430", "H -2.229 1.408 0.676", "H 0.849 2.199 -0.599", "H -2.568 2.929 0.792", "H -3.236 -0.546 0.711", "H -0.730 2.336 -0.168", "H -0.314 1.087 -1.187"], "saddle 3": ["O -0.469 3.042 0.005", "Si -0.927 1.628 -0.741", "O -0.394 1.276 -2.290", "F -2.394 2.292 -1.311", "O 0.658 0.931 -0.086", "Si 1.896 1.786 0.675", "O -1.712 0.419 0.109", "N -0.811 -0.816 2.427", "O 1.222 -1.379 -0.598", "O 0.298 -3.171 1.253", "O 0.046 -1.371 -2.994", "H 0.821 -1.551 -1.493", "H -1.006 1.582 -2.976", "H 2.397 2.877 -0.186", "H 2.962 0.775 0.867", "H 1.457 2.289 1.991", "H -0.092 -0.261 2.903", "H 0.884 -0.152 -0.301", "H -1.584 -0.989 3.078", "H -1.162 -0.301 1.583", "H 0.855 -2.048 0.032", "H -0.403 -1.723 2.118", "H -1.069 3.792 -0.106", "H 0.650 -1.427 -3.750", "H -0.339 -3.835 0.944", "H 1.002 -3.676 1.690", "H -0.110 -0.408 -2.854", "H -2.676 0.420 0.012"], "intermediate 3": ["O -0.482 3.043 0.014", "Si -0.938 1.637 -0.744", "O -0.386 1.291 -2.285", "F -2.402 2.292 -1.315", "O 0.663 0.946 -0.078", "Si 1.910 1.817 0.660", "O -1.706 0.415 0.099", "N -0.804 -0.833 2.418", "O 1.233 -1.393 -0.575", "O 0.270 -3.205 1.264", "O 0.043 -1.368 -2.987", "H 0.833 -1.560 -1.469", "H -0.989 1.596 -2.980", "H 2.383 2.903 -0.220", "H 2.983 0.813 0.842", "H 1.480 2.325 1.977", "H -0.075 -0.286 2.888", "H 0.879 -0.103 -0.275", "H -1.575 -0.991 3.075", "H -1.153 -0.315 1.575", "H 0.858 -2.064 0.045", "H -0.411 -1.747 2.109", "H -1.076 3.798 -0.099", "H 0.642 -1.426 -3.748", "H -0.372 -3.860 0.946", "H 0.963 -3.721 1.706", "H -0.103 -0.404 -2.845", "H -2.670 0.400 0.000"], "saddle 4": ["O -1.878 -1.076 0.632", "Si -1.280 0.212 1.467", "O -0.593 1.431 0.611", "F -2.745 0.949 1.671", "O 0.632 -0.833 1.269", "Si 1.739 -1.096 2.500", "O -0.867 0.030 3.052", "N -1.514 1.675 -2.044", "O -0.803 -0.990 -2.768", "O 1.451 -0.978 -1.221", "O 1.905 1.625 -0.365", "H -1.253 -1.787 0.436", "H 0.372 1.442 0.378", "H 2.095 0.176 3.164", "H 2.943 -1.670 1.852", "H 1.189 -2.061 3.474", "H -1.489 0.401 3.696", "H 0.956 -0.951 0.323", "H -1.308 0.719 -2.408", "H -0.984 2.371 -2.580", "H -1.229 1.710 -1.039", "H -2.516 1.874 -2.133", "H -1.460 -1.630 -2.447", "H -0.692 -1.194 -3.711", "H 0.675 -1.045 -1.832", "H 2.060 -1.690 -1.468", "H 2.644 1.655 0.262", "H 1.950 0.732 -0.771"], "the products' complex": ["O -0.943 1.817 0.566", "Si -1.772 0.597 1.232", "O -1.752 -0.789 0.381", "F -3.331 0.990 1.294", "O 0.578 -2.033 0.605", "Si 1.469 -2.169 2.001", "O -1.162 0.451 2.730", "N 1.868 1.449 0.028", "O -1.172 -0.393 -2.373", "O 1.418 -0.812 -1.607", "O -1.255 2.323 -1.986", "H -1.116 2.070 -0.396", "H -0.922 -1.338 0.474", "H 2.145 -0.885 2.314", "H 2.493 -3.234 1.868", "H 0.508 -2.518 3.070", "H -1.452 -0.273 3.305", "H 1.002 -1.666 -0.221", "H 0.901 1.671 0.340", "H 1.823 0.646 -0.639", "H 2.442 1.195 0.839", "H 2.280 2.268 -0.433", "H 0.541 -0.697 -2.052", "H -1.645 -0.909 -3.044", "H 2.013 -1.212 -2.260", "H -1.560 -0.649 -1.508", "H -2.110 2.711 -2.227", "H -1.291 1.389 -2.302"]}, "run_times": ["search by a learned potential (OrbMol-v2) plus a model of solvation (28 atoms): 868 s on 32 vCPUs (Intel Xeon).", "convergence of saddles, with the descents to their ends, by B3LYP-D4 in C-PCM water, in PySCF, 5 runs (28 atoms): 408 to 749 s each on 8 vCPUs (AMD EPYC, Intel Xeon).", "relaxation of the lowest candidates by B3LYP-D4 in C-PCM water, in PySCF, 6 runs (28 atoms): 67 to 538 s each on 8 vCPUs (AMD EPYC).", "vibrations by B3LYP-D4 in C-PCM water, in PySCF, 9 runs (28 atoms): 934 to 1,110 s each on 16 vCPUs (AMD EPYC, Intel Xeon).", "def2-TZVPD single points in PySCF, in four functionals in SMD water, and in ωB97M-V also in C-PCM and a vacuum, 15 runs (3 to 28 atoms): 18 to 1,348 s each on 4 vCPUs (AMD EPYC, Intel Xeon).", "search by a learned potential (OrbMol-v2) plus a model of solvation, 2 runs (11 to 17 atoms): 97 to 461 s each on 16 vCPUs (AMD EPYC, Intel Xeon).", "relaxation of the lowest candidates by B3LYP-D4 in C-PCM water, in PySCF, 5 runs (3 to 17 atoms): 17 to 236 s each on 4 vCPUs (AMD EPYC).", "vibrations by B3LYP-D4 in C-PCM water, in PySCF, 5 runs (3 to 17 atoms): 7 to 412 s each on 4 vCPUs (AMD EPYC).", "search by a learned potential (OrbMol-v2) plus a model of solvation, 3 runs (3 to 8 atoms): 10 to 142 s each on 4 vCPUs (AMD EPYC)."]}